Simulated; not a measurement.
{"formula": "In2O3", "crystal": "In2O3", "space_group": "Ia-3", "property": "how much a point defect lowers the lattice thermal conductivity", "of": {"defect": "P on O's site", "site": "48e (0.0954, 0.1402, 0.6321)", "charge": 5, "unpaired_electrons": 0, "guest's_distance_from_that_site_in_r²SCAN_Å": 1.54, "masses_amu": {"P": 31.0, "O": 16.0}, "1e20_per_cm3_as_percent_of_the_atoms": 0.13}, "series": ["Defects on O's site in In2O3, at a charge of +5, as scatterers of heat", "P on O's site in In2O3, at each charge, as a scatterer of heat", "P on O's site in different crystals, at a charge of +5, as a scatterer of heat"], "method": {"programs": "VASP 6.6.1 for the forces, phono3py 4.13 for three-phonon scattering and the Boltzmann equation, FourPhonon 1.3 for four-phonon scattering, and our own scripts for the sum over the three lowest branches, isotope scattering (by Tamura's formula), relaxations, force constants and T-matrix", "steps": ["The defect's spin and starting structure were taken from a separate search of ours in VASP, among several structures. By that search's energies in r²SCAN, set against HSE06's band edges, this is its stable charge for Fermi levels from 0 to 1.87 eV above the valence-band top, in a gap of 2.61 eV.", "It was relaxed in r²SCAN in supercells of 80 and 160 sites, and from r²SCAN's structure in HSE06 and in PBEsol in 80, each at that method's own lattice constants, in a uniform background charge. Its distances and stretching constants are given for the large supercell in r²SCAN, and for the small one in the other two.", "In each of those, force constants were calculated for the guest and its first neighbours, and for any far-moved or spin-bearing atoms and their neighbours, by moves of ±0.02 Å, with symmetry used for equivalent atoms. In r²SCAN's small supercell that was done for the nearest 27 atoms, out to about the second neighbours, and every method takes the outer ones' part from there. In r²SCAN's large supercell it was also done for 5 atoms at the ends of the bonds beyond those that the strain weakens most, and every method takes their part from there. HSE06 and PBEsol take the change from the small supercell to the large one from r²SCAN. Further out, to about 9 Å, the change in the force constants comes from the defect's strain and the pure crystal's third-order constants.", "Each phonon's rate of scattering is the T-matrix's, which holds to all orders for one defect in an endless crystal (after Mingo and others, 2010). It's averaged over the defect's orientations, multiplied by the concentration, and added to the phonon's other rates. A rate that is given for a frequency is a weighted mean over the phonons within about 12% of it, each scaled to it as the fourth power (or within about 20% and as the square, for the pure crystal's). So near a sharp resonance it can be far from the rate at that very frequency. Mass and bonds interfere, so their separate parts don't add up to the whole. A resonance here is a frequency at which one scattering channel's phase shift rises through an odd multiple of π/2, where that channel scatters as strongly as it can. It may be sharp or very broad, and is counted only if the shift goes on by at least 0.1π before it falls back. The shifts are found with the crystal's spectrum smoothed over about 0.2% of its highest frequency, so a resonance that needs a sharper feature of that spectrum, such as a flat band's edge, isn't counted. In 200 tests on coarser grids of frequencies and wavevectors, 96% gave the same result within 3%. In the others the lowest resonance moved by up to 60%, or was found on only one grid.", "The pure crystal was relaxed in each method, at 0 K and with no thermal expansion. HSE06's was relaxed in r²SCAN with the hybrid's change in the forces and stress added, as found in a supercell of 80 atoms.", "Its harmonic force constants come from moving each atom by ±0.02 Å, in r²SCAN in a supercell of 160 atoms. HSE06's and PBEsol's are those, plus the method's own difference from r²SCAN in 80 atoms. Each supercell has one k-point, away from Γ, and a cutoff of 420 eV. The dipoles' long-range part has VASP's Born charges in PBEsol, and the electronic permittivity in r²SCAN from our DFT code. It's multiplied by 1.06 in HSE06 and 0.88 in PBEsol, as fitted to their distant force constants.", "Its third- and fourth-order constants were fitted to the forces in small, randomly shaken supercells, in r²SCAN and in PBEsol. HSE06 has no fit of its own. It takes r²SCAN's, with the third order multiplied by 1.03, the ratio of the two methods' cubic forces in one shaken supercell.", "The conductivity is the lattice's alone, with three-phonon, four-phonon and natural isotope scattering, and is a mean over directions unless one is named. Relaxation times were summed over a mesh of 343 wavevectors, except in the three lowest branches, which our own script summed over 6,000 distinct ones that crowd towards Γ. There the three- and four-phonon rates are interpolated, with the three-phonon ones near Γ calculated on meshes two and four times as fine. For longer waves than were calculated, both are taken to fall as the square of the frequency. What the full solution of the Boltzmann equation adds to the relaxation times' result was taken from a mesh of 125 wavevectors, and the tunnelling between branches was added."], "known_error": "This method missed our pass mark against measurements at 300 K. For 11 impurities that give few free carriers, r²SCAN's added thermal resistivity is typically off by a factor of 1.6, either way, where the mark was 1.5. The worst three are off by 2.5 to 3, and the conductivity itself typically by 22%. Of 21 pairs of their samples that differ clearly, 15 are in the right order. A twelfth impurity gave no result. No oxide is in that check. It's much worse for dopants that give free carriers. For five in Si, 3C-SiC and GaN, the measured added resistivity is typically four times r²SCAN's, and can be far more, probably because the carriers' own scattering is left out. So these values aren't those of a crystal with that many free carriers. The change in the force constants is cut off beyond the nearest atoms, in every method alike. Against r²SCAN's own forces for a frozen sound wave, on ten dopants, that put the bonds' part of the scattering off by about 10% in the middle of the acoustic band, and by a typical factor of 1.5 (2.7 at worst) at the lowest frequencies tested, either way. Against published calculations of 12 defects, r²SCAN's added resistivity is within 40% for nine. For three shallow dopants it's about two to four times smaller than theirs, which we haven't explained."}, "results": {"r²SCAN": {"mean_conductivity_at_300_K_without_free_carriers_W_per_m_K": {"pure": 12.9, "1e17 per cm³": 12.8, "1e18 per cm³": 12.3, "1e19 per cm³": 9.88, "1e20 per cm³": 5.07, "1e21 per cm³": 1.99}, "defects_per_cm3_that_lower_it_by": {"a tenth": 2.8e+18, "half": 5.2e+19}, "with_1e20_defects_per_cm3": {"fall_at_300_K_percent": 61, "added_thermal_resistivity_at_300_K_m_K_per_kW": 120, "conductivity_at_300_K_with_part_of_the_scattering_W_per_m_K": {"the change of mass alone": 12.9, "the change of the bonds alone": 5.06}, "other_conductivities_W_per_m_K": {"at 200 K": {"pure": 22.4, "with_defects": 6.15}, "at 400 K": {"pure": 9.29, "with_defects": 4.43}, "at 600 K": {"pure": 6.12, "with_defects": 3.61}, "with boundaries that limit free paths to 20 nm, at 300 K": {"pure": 3.85, "with_defects": 2.73}, "with boundaries that limit free paths to 100 nm, at 300 K": {"pure": 6.41, "with_defects": 3.41}, "with boundaries that limit free paths to 1000 nm, at 300 K": {"pure": 10.1, "with_defects": 4.02}}, "below_which_half_of_the_heat_is_carried_by_relaxation_times_at_300_K": {"frequency_THz": {"pure": 1.6}, "free_path_nm": {"pure": 140}}, "mean_scattering_rates_of_phonons_at_300_K_per_ns": {"0.5 THz": {"by_their_mass_alone": 0.00026, "by_their_bonds_alone": 8.3, "in_the_pure_crystal": 4.0}, "1 THz": {"by_the_defects": 120, "by_their_mass_alone": 0.0041, "by_their_bonds_alone": 140, "in_the_pure_crystal": 14}, "1.5 THz": {"by_the_defects": 170, "by_their_mass_alone": 0.02, "by_their_bonds_alone": 190, "in_the_pure_crystal": 30}, "2 THz": {"by_the_defects": 130, "by_their_mass_alone": 0.065, "by_their_bonds_alone": 140, "in_the_pure_crystal": 52}, "3 THz": {"by_the_defects": 180, "by_their_mass_alone": 0.24, "by_their_bonds_alone": 180, "in_the_pure_crystal": 110}, "4 THz": {"by_the_defects": 170, "by_their_mass_alone": 0.32, "by_their_bonds_alone": 170, "in_the_pure_crystal": 190}}}, "lowest_resonance": {"frequency_THz": 0.77}, "the_guest's_neighbours": [{"to": "1 O", "distance_Å": 1.57, "stretching_constant_eV_per_Å2": 28.4}, {"to": "2 O", "distance_Å": 1.59, "stretching_constant_eV_per_Å2": 24.8}, {"to": "1 In", "distance_Å": 2.58, "stretching_constant_eV_per_Å2": 7.1}, {"to": "1 In", "distance_Å": 2.94, "stretching_constant_eV_per_Å2": 3.6}, {"to": "1 In", "distance_Å": 2.98, "stretching_constant_eV_per_Å2": 3.6}, {"to": "1 In", "distance_Å": 3.91, "stretching_constant_eV_per_Å2": 0.8}], "O's_neighbours_in_the_pure_crystal": [{"to": "1 In", "distance_Å": 2.14, "stretching_constant_eV_per_Å2": 6.1}, {"to": "1 In", "distance_Å": 2.19, "stretching_constant_eV_per_Å2": 4.3}, {"to": "1 In", "distance_Å": 2.21, "stretching_constant_eV_per_Å2": 3.6}, {"to": "1 In", "distance_Å": 2.23, "stretching_constant_eV_per_Å2": 3.3}], "principal_stiffnesses_against_moving_that_atom_alone_eV_per_Å2": {"P": [36.4, 38.2, 41.2], "O in the pure crystal": [8.9, 9.8, 16.5]}}, "HSE06": {"mean_conductivity_at_300_K_without_free_carriers_W_per_m_K": {"pure": 12.3, "1e17 per cm³": 12.2, "1e18 per cm³": 11.9, "1e19 per cm³": 9.84, "1e20 per cm³": 5.45, "1e21 per cm³": 2.29}, "defects_per_cm3_that_lower_it_by": {"a tenth": 3.8e+18, "half": 7e+19}, "with_1e20_defects_per_cm3": {"fall_at_300_K_percent": 56, "added_thermal_resistivity_at_300_K_m_K_per_kW": 100, "conductivity_at_300_K_with_part_of_the_scattering_W_per_m_K": {"the change of mass alone": 12.3, "the change of the bonds alone": 5.45}, "other_conductivities_W_per_m_K": {"at 200 K": {"pure": 21.1, "with_defects": 6.83}, "at 400 K": {"pure": 8.93, "with_defects": 4.68}, "at 600 K": {"pure": 5.99, "with_defects": 3.77}, "with boundaries that limit free paths to 20 nm, at 300 K": {"pure": 3.85, "with_defects": 2.73}, "with boundaries that limit free paths to 100 nm, at 300 K": {"pure": 6.29, "with_defects": 3.41}, "with boundaries that limit free paths to 1000 nm, at 300 K": {"pure": 9.77, "with_defects": 4.18}}, "below_which_half_of_the_heat_is_carried_by_relaxation_times_at_300_K": {"frequency_THz": {"pure": 1.6}, "free_path_nm": {"pure": 130}}, "mean_scattering_rates_of_phonons_at_300_K_per_ns": {"0.5 THz": {"by_the_defects": 2.3, "by_their_mass_alone": 0.00025, "by_their_bonds_alone": 2.3, "in_the_pure_crystal": 4.2}, "1 THz": {"by_the_defects": 260, "by_their_mass_alone": 0.0038, "by_their_bonds_alone": 200, "in_the_pure_crystal": 14}, "1.5 THz": {"by_the_defects": 230, "by_their_mass_alone": 0.019, "by_their_bonds_alone": 240, "in_the_pure_crystal": 32}, "2 THz": {"by_the_defects": 150, "by_their_mass_alone": 0.06, "by_their_bonds_alone": 160, "in_the_pure_crystal": 55}, "3 THz": {"by_the_defects": 190, "by_their_mass_alone": 0.23, "by_their_bonds_alone": 190, "in_the_pure_crystal": 120}, "4 THz": {"by_the_defects": 170, "by_their_mass_alone": 0.29, "by_their_bonds_alone": 180, "in_the_pure_crystal": 210}}}, "lowest_resonance": {"frequency_THz": 1.1}, "the_guest's_neighbours": [{"to": "1 O", "distance_Å": 1.56, "stretching_constant_eV_per_Å2": 31.1}, {"to": "2 O", "distance_Å": 1.57, "stretching_constant_eV_per_Å2": 27.8}, {"to": "1 In"}, {"to": "1 In", "distance_Å": 3.0, "stretching_constant_eV_per_Å2": 3.7}, {"to": "1 In", "distance_Å": 3.02, "stretching_constant_eV_per_Å2": 3.7}, {"to": "1 In", "distance_Å": 3.97, "stretching_constant_eV_per_Å2": 0.7}], "O's_neighbours_in_the_pure_crystal": [{"to": "1 In", "distance_Å": 2.13, "stretching_constant_eV_per_Å2": 5.9}, {"to": "1 In", "distance_Å": 2.18, "stretching_constant_eV_per_Å2": 4.2}, {"to": "1 In", "distance_Å": 2.21, "stretching_constant_eV_per_Å2": 3.4}, {"to": "1 In", "distance_Å": 2.22, "stretching_constant_eV_per_Å2": 3.3}], "principal_stiffnesses_against_moving_that_atom_alone_eV_per_Å2": {"P": [39.2, 42.1, 44.2], "O in the pure crystal": [9.1, 10.1, 16.7]}}, "PBEsol": {"no_result": "Set in the endless crystal, the defect's force constants in PBEsol leave one distortion unstable, though the supercell showed no clear instability. So it lies too near an instability for harmonic scattering rates."}}, "structure": {"host": {"cell_in_Å": {"r²SCAN": {"a": 10.176}, "HSE06": {"a": 10.151}, "PBEsol": {"a": 10.17}}, "sites_in_r²SCAN": [["In", "8a", 0.0, 0.0, 0.0], ["In", "24d", 0.2838, 0.0, 0.25], ["O", "48e", 0.0954, 0.1402, 0.6321]], "starting_structure": "a measured one from the Crystallography Open Database"}, "the_guest's_place_in_r²SCAN_as_fractions_of_the_cell": [0.007, 0.247, 0.573], "nearby_atoms_in_r²SCAN_in_Å_from_the_guest_with_x_along_a_and_y_in_the_plane_of_a_and_b": [["P", 0.0, 0.0, 0.0], ["O", -0.99, 1.07, 0.59], ["O", -0.95, -0.87, -0.93], ["O", 0.91, 0.88, -0.97], ["In", -0.07, 0.04, 2.58], ["O", 1.34, -1.49, -2.09], ["In", 2.79, -0.33, -0.88], ["In", 0.06, -2.83, -0.91], ["In", -0.23, 2.85, -0.86], ["In", -2.86, 0.44, -0.81], ["O", -1.46, 1.52, -2.14], ["In", -0.07, 0.03, -3.01], ["O", 1.26, 1.64, 2.95], ["O", -1.39, -1.58, 2.94]]}, "notes": {"on all the methods": ["These values are for this defect alone, spread at random, with no clusters or precipitates. The higher concentrations may be far more than the crystal can dissolve.", "A charged defect comes with free carriers or with other defects that balance its charge, and their own scattering is left out, as is any heat that carriers conduct. For a shallow dopant, the free carriers can scatter more than the dopant does.", "The charge's pull on the ions is included only within the supercell. In 16 tests in r²SCAN, carrying it on to 11 Å by Coulomb's law typically raised the added resistivity by about 10% (from −4 to +21%), so it's probably a little low here, unless other charges screen that pull. The rates at the lowest frequencies typically rose by half, and at most nearly threefold, while some others fell. In 56 more tests it moved the lowest resonance by over 10% in about a tenth, and at most by a factor of two.", "In r²SCAN the guest has moved 1.5 Å off the site of the O that it replaces, so it isn't a plain substitution, and is more like an interstitial beside a vacancy.", "Spin–orbit coupling is left out.", "In r²SCAN, the added resistivity at 1e20 per cm³ changes by 3.9% without the finest mesh of wavevectors, by relaxation times, and by 0.49% if the second neighbours' own force constants come from the strain alone.", "The pure crystal's own force constants and scattering rates were calculated once beforehand, in 3,267 core-hours, which the runs below leave out.", "VASP prints its BRMIX warning once in a charged cell's first, rough run, since that starts from neutral atoms' density. That one is harmless."], "on r²SCAN": ["An atom beside the defect is held so loosely that it would move by 0.32 Å (root mean square) along its softest direction at 300 K, against 0.07 Å in the pure crystal. Harmonic force constants describe that poorly, so these values are rough."], "on HSE06": ["An atom beside the defect is held so loosely that it would move by 0.22 Å (root mean square) along its softest direction at 300 K, against 0.07 Å in the pure crystal. Harmonic force constants describe that poorly, so these values are rough."]}, "run_times": ["r²SCAN relaxation in VASP, 2 runs (80 atoms): 365 to 1,536 s each on 16 vCPUs (AMD EPYC).", "r²SCAN force constants in VASP, 9 runs (80 atoms): 1,785 to 2,666 s each on 16 vCPUs (AMD EPYC, Intel Xeon).", "the change in the force constants, and the supercell's stability, 5 runs: 2 to 3 s each on 4 vCPUs (AMD EPYC, Intel Xeon).", "r²SCAN relaxation in VASP, 3 runs (160 atoms): 1,051 to 2,653 s each on 32 vCPUs (AMD EPYC).", "r²SCAN force constants in VASP, 26 runs (160 atoms): 1,332 to 5,827 s each on 32 vCPUs (AMD EPYC, Intel Xeon).", "the T-matrix, and the Boltzmann equation in phono3py, 2 runs: 342 to 348 s each on 16 vCPUs (AMD EPYC).", "the scattering's phase shifts, for any resonances, 2 runs: 88 to 129 s each on 16 vCPUs (AMD EPYC, Intel Xeon).", "HSE06 relaxation in VASP (80 atoms): 1,629 s on 32 vCPUs (Intel Xeon).", "HSE06 force constants in VASP, 21 runs (80 atoms): 1,187 to 2,986 s each on 32 vCPUs (AMD EPYC, Intel Xeon).", "PBEsol relaxation in VASP (80 atoms): 495 s on 16 vCPUs (Intel Xeon).", "PBEsol force constants in VASP, 3 runs (80 atoms): 1,632 to 1,830 s each on 16 vCPUs (Intel Xeon).", "the T-matrix, and the Boltzmann equation in phono3py, with no result: 46 s on 16 vCPUs (AMD EPYC)."]}